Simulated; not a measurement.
{"formula": "CsHgF4", "space_group": "C2/c", "property": "orbital make-up of the electronic states", "method": {"name": "r²SCAN, with Löwdin's projections of the states", "program": "our DFT code", "known_error": "In our tests on 61 crystals, our DFT code and VASP agreed within 0.05 eV on a centre and 1 point on a share nine times in ten, but another choice of orbitals often changes a share by 10 to 60% of itself, and typically moves a centre by 0.1 eV, or by 0.3 for an early metal's d and 0.7 for a metal's p."}, "notes": ["Our DFT code projects the states on free atoms' orbitals, made orthogonal by Löwdin's method, and our own script averages over energy, so counts and shares are approximate.", "A shell's centre is the mean energy of the middle 80% of its filled states, over all its element's atoms, and its marks are the means around their 10% and 90% points. Its count includes its share of the bonds, so a formally empty shell has one too.", "What a shell has below the lowest energy that is counted, as in the 2s bands of N, O and F, is left out, so its count can be short.", "Energies are from the valence-band top, and states are counted down to −12 eV, or −17 for Cs 5p and Hg 5d. A shell may have gaps between its marks, so its centre is a mean and needn't be a level. Weight in a distant band can pull a mark far out, and the centre too.", "The shares of the highest filled and the lowest empty state are means over any states that are degenerate with them. Those within 0.3 eV can differ, since a flatter band nearby can outweigh that state.", "The rest of the states lies in shells that aren't named, such as most elements' outer s, or in no orbital, as between the atoms. Most metals' empty p shells aren't projected on, so their neighbours' counts and shares take in part of that weight.", "The empty d shell of Cs isn't projected on, so the other atoms' shares take in part of that weight.", "These states are calculated without spin–orbit coupling, which would split Cs 5p and Hg 5d.", "The remaining notes are on the crystal's structure and ground state.", "r²SCAN can choose the wrong magnetic order, or give one to a crystal that really has none."], "values": {"filled_shells": {"Cs 5p": {"electrons_per_atom": 6.0, "centre_eV": -5.29, "lower_mark_eV": -5.9, "upper_mark_eV": -4.3}, "Hg 5d": {"electrons_per_atom": 9.5, "centre_eV": -5.2, "lower_mark_eV": -6.5, "upper_mark_eV": -1.8}, "F 2p": {"electrons_per_atom": 5.6, "centre_eV": -2.34, "lower_mark_eV": -5.2, "upper_mark_eV": -1.4}}, "shares_within_0.3_eV_of_the_valence_band_top_percent": {"F 2p": 66, "Hg 5d": 32, "the rest": 2}, "shares_within_0.3_eV_of_the_conduction_band_bottom_percent": {"F 2p": 64, "Hg 5d": 33, "the rest": 2}, "shares_of_the_highest_filled_state_percent": {"F 2p": 67, "Hg 5d": 32, "the rest": 1}, "shares_of_the_lowest_empty_state_percent": {"F 2p": 64, "Hg 5d": 34, "the rest": 3}}, "structure": {"cell": {"a": 13.497, "b": 5.577, "c": 6.632, "beta": 107.37}, "sites": [["Cs", "4e", 0, 0.1951, 0.25], ["Hg", "4c", 0.25, 0.25, 0], ["F", "8f", 0.0967, 0.339, 0.9072], ["F", "8f", 0.2041, 0.0436, 0.6447]], "relaxed_in": "r²SCAN", "starting_structure": "a calculated one from the Alexandria database"}, "ground_state": {"method": "r²SCAN", "program": "our DFT code", "energy_above_hull_meV_per_atom": 0, "magnetic_order": "antiferromagnetic"}, "notes_on_the_results": {"notes": ["The highest energy at which Cs 5p holds most of the states is −4.84 eV, and the next band begins 0.20 eV above that.", "The remaining notes are on the crystal's structure and ground state.", "At its size, the gap in r²SCAN is typically 20 to 40% too narrow, by our tests, and can be under half the real one."]}, "run_times": {"this_property": ["Our DFT code, r²SCAN single point with density of states (24 atoms, 90 k-points, 450-point k-mesh for the density of states, spin-polarised): 83 s on 16 vCPUs (AMD EPYC)."]}}